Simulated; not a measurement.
{"formula": "C16H28N2O5", "space_group": "P1", "property": "effective masses", "method": {"name": "r²SCAN+rVV10 without spin–orbit coupling or phonons, as the bare bands' conductivity masses, averaged over each edge's carriers at 300 K", "program": "The DFT code and BoltzTraP2 26.3.1"}, "notes": ["A carrier's mass is the harmonic mean over directions.", "The distance to the next band is the least at one k-point, among the states within 0.1 eV of the edge.", "A density-of-states mass gives the effective density of states at 300 K, and can lie under the conductivity mass where a band isn't parabolic.", "Values are capped at 50 mₑ. A heavier mass is only rough, and the interpolation's noise can make it far too light.", "Coordinates of k are in the reciprocal axes of the conventional cell.", "The remaining notes are on the crystal's structure and ground state.", "In a crystal of molecules, the gap in r²SCAN+rVV10 was typically 35 to 45% narrower than by G₀W₀ in our tests."], "caution": "Some of these results are doubtful; see the notes after them.", "structure": {"cell": {"a": 5.783, "b": 7.503, "c": 9.835, "alpha": 99.48, "beta": 95.38, "gamma": 89.94}, "sites": [["C", "1a", 0, 0, 0], ["C", "1a", -0.0171, 0.4532, 0.0973], ["C", "1a", -0.0106, 0.4293, 0.2286], ["C", "1a", 0.0449, 0.6898, 0.8948], ["C", "1a", 0.0903, 0.1484, 0.651], ["C", "1a", 0.1284, 0.4956, 0.8935], ["C", "1a", 0.2893, 0.82, 0.11], ["C", "1a", 0.3414, 0.4687, 0.8121], ["C", "1a", 0.4009, 0.9566, 0.7376], ["C", "1a", 0.4387, 0.2767, 0.8046], ["C", "1a", 0.5568, 0.5304, 0.4935], ["C", "1a", 0.5596, 0.3225, 0.4741], ["C", "1a", 0.7718, 0.7745, 0.3998], ["C", "1a", 0.7072, 0.2626, 0.3514], ["C", "1a", 0.7729, 0.5828, 0.4303], ["C", "1a", 0.7724, 0.4376, 0.2998], ["H", "1a", -0.0162, 0.4123, 0.8371], ["H", "1a", 0.0653, 0.2829, 0.6248], ["H", "1a", 0.13, 0.098, 0.9836], ["H", "1a", 0.0973, 0.0543, 0.5542], ["H", "1a", 0.1517, 0.4002, 0.2853], ["H", "1a", 0.2196, 0.861, 0.2098], ["H", "1a", 0.2835, 0.4907, 0.7066], ["H", "1a", 0.2663, 0.8574, 0.6924], ["H", "1a", 0.4242, 0.9176, 0.0992], ["H", "1a", 0.3655, 0.6877, 0.1052], ["H", "1a", 0.456, 0.9366, 0.8429], ["H", "1a", 0.3835, 0.2655, 0.4543], ["H", "1a", 0.4012, 0.5773, 0.4387], ["H", "1a", 0.5523, 0.9364, 0.6783], ["H", "1a", 0.5596, 0.5959, 0.6014], ["H", "1a", 0.6374, 0.6042, 0.8208], ["H", "1a", 0.6212, 0.7964, 0.3291], ["H", "1a", 0.6385, 0.2768, 0.5674], ["H", "1a", 0.6285, 0.4707, 0.2276], ["H", "1a", 0.6142, 0.1681, 0.2679], ["H", "1a", 0.7661, 0.8717, 0.4951], ["H", "1a", 0.857, 0.9938, 0.9198], ["H", "1a", 0.8211, 0.4761, 0.0374], ["H", "1a", 0.929, 0.8009, 0.3523], ["H", "1a", 0.8651, 0.1958, 0.3853], ["H", "1a", 0.938, 0.0456, 0.1013], ["H", "1a", 0.951, 0.6143, 0.6125], ["H", "1a", 0.9414, 0.1116, 0.7022], ["O", "1a", 0.1763, 0.4423, 0.0253], ["O", "1a", 0.5079, 0.5987, 0.8766], ["O", "1a", 0.6345, 0.2544, 0.8595], ["O", "1a", 0.9121, 0.7141, 0.7915], ["O", "1a", 0.9768, 0.555, 0.5193], ["N", "1a", 0.1043, 0.8232, -0.0005], ["N", "1a", 0.3067, 0.1364, 0.7366]], "relaxed_in": "r²SCAN+rVV10", "starting_structure": "a measured one from the Crystallography Open Database"}, "values": {"electron_mass_mₑ": 13, "electron_masses_by_direction_mₑ": {"at 26° from a": 6.2, "at 16° from [110]": 21, "at 6° from c": 32}, "electron_density_of_states_mass_mₑ": 8.9, "effective_density_of_conduction_states_at_300_K_per_cm3": 6.6e+20, "conduction_bottom_at": "zone-boundary point k = (0.5, 0, −0.5)", "distance_to_the_next_conduction_band_eV": 0.63, "hole_mass_mₑ": "over 50", "hole_masses_by_direction_mₑ": {"along b": 24, "at 8° from the normal to the ab plane": "over 50", "at 3° from the normal to the bc plane": "over 50"}, "hole_density_of_states_mass_mₑ": 19, "effective_density_of_valence_states_at_300_K_per_cm3": 2.1e+21, "valence_top_at": "zone-boundary point k = (0.5, −0.5, 0)", "distance_to_the_next_valence_band_eV": 0.45}, "ground_state": {"method": "r²SCAN+rVV10", "program": "dft", "energy_above_hull_meV_per_atom": 164, "magnetic_order": "none"}, "notes_on_the_results": {"notes": ["Holes, whose edge lies at the zone-boundary point k = (0.5, −0.5, 0): 23.9 mₑ along b, 80 at 8° from the normal to the ab plane and 180 at 3° from the normal to the bc plane, with a harmonic mean of 50. Their density-of-states mass, with all bands and valleys, is 19.3 mₑ. At the edge's own wavevector, the next band lies 0.89 eV lower. Among the states within 0.1 eV of the edge, that vertical distance falls to about 0.45 eV.", "HSE06 puts the valence top at zone-boundary point k = (0.5, 0.5, −0.5), so the holes' masses may differ from these.", "The remaining notes are on the crystal's structure and ground state.", "The crystal's relaxation moved far from the starting structure.", "Its volume ends 8% smaller than in the measured structure from which it began. The calculation leaves out thermal and zero-point expansion."], "on_the_method": {"known_error": "We have no test on crystals of molecules or on bands as narrow as its electrons' and holes', whose masses depend strongly on the functional, and whose real carriers often hop as small polarons."}}, "run_times": {"this_property": ["r²SCAN+rVV10 single point with band energies, 5 runs (51 atoms, 24 k-points): from 11 s (bands at 1 k-point) to 62 s (bands at 320 k-points) on 16 vCPUs, summing to 3.1 min.", "BoltzTraP2, band interpolation and Boltzmann transport (51 atoms, 2 bands, 238 irreducible k-points): 2 s on 4 vCPUs (AMD EPYC).", "Together these used 50 vCPU-minutes."]}}